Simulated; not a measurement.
{"formula": "LiSiON", "space_group": "Pca2_1", "property": "piezoelectric response", "method": {"name": "r²SCAN, from the Berry phases and stresses of strained cells, the Born charges and the vibrations at Γ, at 0 K", "program": "dft", "known_error": "In our tests of r²SCAN on three crystals like wurtzite, d₃₃ was 2 to 20% from the measured one, and a soft crystal's coefficients, or those whose electrons' and atoms' parts largely cancel, can be much further off."}, "notes": ["The coefficients are the independent ones of one domain, in Voigt's notation, with x along a and y in the plane of a and b. e is for a held strain, and d for a free crystal. Both change sign in the inverted crystal.", "The remaining notes are on the crystal's structure and ground state.", "The gap in r²SCAN is typically 20 to 30% too narrow, by our tests."], "values": {"largest_longitudinal_e_C_per_m2": 1.15, "largest_longitudinal_d_pC_per_N": 4.3, "largest_shear_d_pC_per_N": 5.6, "size_of_hydrostatic_d_pC_per_N": 1.4, "largest_longitudinal_g_mV_m_per_N": 53.8, "largest_thickness_coupling_k2_percent": 5.6, "largest_shear_thickness_coupling_k2_percent": 3.4, "largest_clamped_film_e31f_C_per_m2": 0.48, "largest_harvesting_figure_GPa": 4.1, "e_C_per_m2": {"e15": 0.1, "e24": 0.16, "e31": 0.07, "e32": 0.25, "e33": -1.15}, "d_pC_per_N": {"d15": 0.9, "d24": 2.1, "d31": 0.5, "d32": 2.4, "d33": -4.3}, "elastic_constants_GPa": {"C11": 261, "C12": 52.8, "C13": 44.1, "C22": 179, "C23": 48.1, "C33": 298, "C44": 75.8, "C55": 115, "C66": 73.2}}, "structure": {"cell": {"a": 5.186, "b": 6.348, "c": 4.747}, "sites": [["Li", "4a", 0.0979, 0.1132, 0], ["Si", "4a", 0.0809, 0.6207, 0.0132], ["O", "4a", 0.0397, 0.1555, 0.5942], ["N", "4a", 0.1088, 0.5855, 0.6493]], "relaxed_in": "r²SCAN", "starting_structure": "a calculated one from the Materials Project"}, "ground_state": {"method": "r²SCAN", "program": "dft", "energy_above_hull_meV_per_atom": 0, "magnetic_order": "none"}, "notes_on_the_results": {"notes": ["The longitudinal e is largest in size along c, at −1.15 C/m². Of that, +0.39 comes from the electrons with the atoms held, and −1.54 from the atoms' shifts, to which the vibration at 834 cm⁻¹ (71% N and 28% Si, by kinetic energy) gives −0.84.", "A plate's most nearly longitudinal thickness vibration has a coupling k² of up to 5.6%, with the plate's normal along c. Along it, the static permittivity with the cell held is 8.4, and the stiffness against stretching is 298 GPa. A shear thickness vibration's k² is up to 3.4%, with the normal along (x, y, z) = (0.00, 0.64, 0.77). Its motion is along (x, y, z) = (0.00, 0.90, −0.43), with an e of 0.45 C/m² in size and a stiffness at zero field of 87.2 GPa. The static permittivity along that normal is 7.4.", "In a film that its substrate holds in the plane, the transverse coefficient e₃₁,f, which is the charge on its faces for a stretch in the plane, is up to 0.48 C/m² in size, with the film's normal along (x, y, z) = (0.00, 0.90, 0.43). With that normal, e₃₁,f is −0.48 C/m² for a stretch along (x, y, z) = (0.00, −0.43, 0.90), against −0.01 for one across that. Of the −0.48, +0.32 comes from the electrons with the atoms held, and −0.80 from the atoms' shifts. The harvesting figure e₃₁,f²/ε is up to 4.1 GPa, with the normal along (x, y, z) = (0.00, 0.91, 0.41), where the film's relative permittivity is 6.4.", "In size, the largest longitudinal d is 4.3 pC/N, along c. The largest voltage coefficient g of a plate with electrodes on its faces, which is d over the free crystal's permittivity, both along its normal, is 53.8 mV m/N, along c. The largest shear coefficient of any cut is 5.6 pC/N in size, with the field along (x, y, z) = (0.00, 0.54, 0.84), and the shear in a plane that contains the field. The hydrostatic coefficient, which is the polarisation that an equal pressure on all sides gives, is 1.4 pC/N in size. For a field along the polar axis, in whichever sense gives the larger result, the least of the three principal strain coefficients is −2.4 pC/N."]}, "run_times": {"this_property": ["r²SCAN DFPT Γ-point phonons, permittivity and Born charges with their ground state (16 atoms, 72 k-points, further k-points of its own for the field's response): 22 s on 16 vCPUs (AMD EPYC).", "r²SCAN single point with Berry-phase polarisation, 7 runs (16 atoms, 120 k-points): 11 to 14 s each on 4 vCPUs (AMD EPYC), summing to 89 s.", "Together these used 12 vCPU-minutes."]}}